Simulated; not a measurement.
{"material": "amorphous Zr₀.₉Ga₀.₁O₁.₉₅ on GaN", "family": "amorphous insulators on GaN and silicon carbide", "design": {"channel": "GaN", "host": "Zr", "guest": "Ga", "share": 0.1, "nitrogen": 0}, "what": "one cell of amorphous Zr₀.₉Ga₀.₁O₁.₉₅", "formula": "Ga4Zr31O68", "method": "Quenched from the melt with the learned potential PET-MAD, which also gave the vibrations, and relaxed with its cell in r²SCAN (our DFT code). The gap with vibrations is from one snapshot, so its difference from the gap at rest is noisy. A gap is at Γ. It passes over one filled level for every 20 anions, and up to as many empty ones that are spread over fewer than ten atoms. The optical permittivity is from r²SCAN in VASP.", "check_against_measurements": {"summary": "Barriers for holes were compared with 18 photoemission values from three groups, mostly of simple oxides on GaN. A change of insulator within one group's values was 0.63 eV off, against 1.03 eV for predicting no change, but among the metal oxides alone it was hardly better than predicting no change. Barriers for electrons failed the same check (1.6 eV off, no better than no change), and oxynitrides, the interface's own dipole and the other properties are unchecked.", "properties": {"barrier for holes": {"bar": "missed, with an error in a change of 0.63 eV, where 0.5 was allowed and predicting no change gives 1.03", "least_change_taken_as_resolved": "0.65 eV"}}, "failed": {"barrier for electrons": "an error in a change of 1.63 eV, against a bar of 0.50 and 1.60 for predicting no change"}}, "known_limit": "Against 12 measured cases on GaN and SiC, ten of this method's conduction edges were within about 0.8 eV, as often high as low. MgO's was about 3 eV too low, and that of an oxide of Al and Ti 1.5 eV too high. So a change in the barrier for electrons between insulators was no better than predicting none.", "caveats": ["By our own rule, a cell is partly crystallised if its cations' strongest Bragg peak is over half a perfect crystal's. Glassy ones have 0.15 to 0.4 of it, and some lie between.", "The hybrid's gaps of these glasses can miss those of real films by about 2 eV either way. Silica's is 9.9 eV against a measured 8.9 (Afanas'ev and Stesmans, 2000), and MgO's barriers on GaN are 2.3 eV for holes and 0.1 for electrons, against a measured 1.2 and 2.8 (Supardan and colleagues, 2019)."], "quench_ps": 14.1, "partly_crystallised": false, "density_g_cm3": 5.086, "optical_permittivity_zz": 4.183, "gap_ev": {"r2scan": 4.284, "hse06": 5.386, "dielectric_dependent_pbe0": 6.05, "dielectric_dependent_pbe0_with_vibrations": 5.753}, "cations": {"Ga": {"anions_around": 4.25, "median_bond_angstrom": 1.893}, "Zr": {"anions_around": 6.613, "median_bond_angstrom": 2.125}}, "largest_force_left_ev_angstrom": 0.019, "structure_from_learned_potential": {"lattice_angstrom": [[11.117, 0.0, 0.0], [0.0, 11.117, 0.0], [0.0, 0.0, 11.117]], "sites_fractional": [["O", 0.7619, 0.3536, 0.2189], ["O", 0.995, 0.4239, 0.2336], ["O", 0.8638, 0.5328, 0.4287], ["Zr", 0.0035, 0.023, 0.2809], ["O", 0.8039, 0.1456, 0.0491], ["O", 0.0157, 0.8378, 0.2797], ["Zr", 0.2061, 0.3783, 0.5346], ["O", 0.2155, 0.4288, 0.3723], ["O", 0.025, 0.6181, 0.1193], ["Zr", 0.185, 0.8043, 0.357], ["O", 0.2581, 0.0839, 0.6946], ["O", 0.3739, 0.6537, 0.6051], ["O", 0.7947, 0.1975, 0.6981], ["Ga", 0.6932, 0.9584, 0.7592], ["O", 0.441, 0.0212, 0.5941], ["Zr", 0.7654, 0.6027, 0.5677], ["O", 0.829, 0.8669, 0.8264], ["Zr", 0.4715, 0.8224, 0.5964], ["O", 0.0914, 0.8058, 0.5473], ["Zr", 0.4473, 0.9916, 0.1829], ["Zr", 0.3696, 0.9835, 0.8196], ["O", 0.0789, 0.743, 0.7801], ["Zr", 0.7512, 0.9163, 0.4219], ["O", 0.7003, 0.069, 0.8808], ["O", 0.9892, 0.3063, 0.7815], ["Zr", 0.9915, 0.4856, 0.752], ["O", 0.8013, 0.5978, 0.2151], ["O", 0.1188, 0.5274, 0.627], ["O", 0.0738, 0.2467, 0.5571], ["O", 0.0882, 0.6412, 0.3645], ["Zr", 0.4965, 0.5347, 0.6671], ["O", 0.824, 0.4544, 0.6723], ["Zr", 0.4131, 0.2424, 0.6658], ["O", 0.5091, 0.6084, 0.0776], ["Zr", 0.1242, 0.1575, 0.8014], ["O", 0.9212, 0.585, 0.911], ["O", 0.8651, 0.6769, 0.705], ["Zr", 0.7714, 0.6844, 0.8688], ["Ga", 0.8692, 0.3842, 0.3451], ["O", 0.6069, 0.697, 0.5995], ["Ga", 0.5372, 0.0723, 0.4551], ["Zr", 0.6927, 0.3229, 0.6036], ["Zr", 0.5592, 0.4726, 0.9412], ["Zr", 0.8381, 0.2274, 0.8821], ["O", 0.2522, 0.5764, 0.057], ["Zr", 0.8631, 0.9654, 0.0017], ["O", 0.5149, 0.8252, 0.1741], ["O", 0.9098, 0.0235, 0.4424], ["Zr", 0.1057, 0.6776, 0.9599], ["Zr", 0.2695, 0.3975, 0.9384], ["Zr", 0.8816, 0.497, 0.0857], ["Zr", 0.1662, 0.5253, 0.2299], ["O", 0.2585, 0.3025, 0.7695], ["O", 0.5621, 0.2132, 0.5408], ["O", 0.2512, 0.792, 0.9772], ["O", 0.9329, 0.3401, 0.0103], ["O", 0.5447, 0.8867, 0.7642], ["O", 0.631, 0.5868, 0.8048], ["O", 0.4444, 0.328, 0.991], ["O", 0.7761, 0.9505, 0.6152], ["O", 0.289, 0.6755, 0.2646], ["O", 0.6772, 0.319, 0.9376], ["O", 0.6279, 0.4805, 0.537], ["O", 0.1553, 0.248, 0.9577], ["O", 0.4068, 0.513, 0.8464], ["O", 0.2039, 0.3706, 0.1298], ["Zr", 0.9257, 0.1515, 0.5721], ["O", 0.4345, 0.0153, 0.0004], ["O", 0.0127, 0.0245, 0.6785], ["O", 0.5752, 0.1293, 0.1472], ["O", 0.8434, 0.9855, 0.1926], ["O", 0.3152, 0.8466, 0.48], ["O", 0.8243, 0.2824, 0.4706], ["O", 0.1032, 0.0778, 0.1337], ["O", 0.156, 0.9951, 0.3825], ["O", 0.3165, 0.8381, 0.7235], ["O", 0.4678, 0.1407, 0.8107], ["O", 0.9439, 0.1986, 0.2621], ["O", 0.5565, 0.3577, 0.7304], ["O", 0.6801, 0.0796, 0.3624], ["O", 0.7418, 0.8014, 0.0205], ["Zr", 0.6634, 0.704, 0.1465], ["Zr", 0.276, 0.0427, 0.5088], ["O", 0.2784, 0.8995, 0.1762], ["O", 0.7399, 0.7882, 0.2948], ["O", 0.7189, 0.5634, 0.0138], ["O", 0.5781, 0.8993, 0.4635], ["Zr", 0.7541, 0.1705, 0.2174], ["O", 0.0186, 0.8629, 0.0146], ["Zr", 0.5567, 0.1749, 0.9678], ["Zr", 0.361, 0.7194, 0.1067], ["Zr", 0.9422, 0.8516, 0.6567], ["Ga", 0.1675, 0.944, 0.0433], ["O", 0.2086, 0.0208, 0.9027], ["O", 0.3085, 0.2192, 0.5099], ["O", 0.3737, 0.4168, 0.5984], ["O", 0.9612, 0.0917, 0.9008], ["Zr", 0.0622, 0.2615, 0.1174], ["O", 0.1344, 0.5122, 0.8743], ["O", 0.8584, 0.7655, 0.4921], ["Zr", 0.9147, 0.6873, 0.3268], ["Zr", 0.2029, 0.7133, 0.6503], ["O", 0.4072, 0.0566, 0.3502]]}, "structure_after_r2scan": {"lattice_angstrom": [[11.015, -0.395, 0.035], [-0.395, 10.972, -0.126], [0.035, -0.126, 11.349]], "sites_fractional": [["O", 0.77, 0.3474, 0.2309], ["O", 0.9956, 0.4306, 0.236], ["O", 0.8582, 0.5399, 0.435], ["Zr", 0.0019, 0.0295, 0.3088], ["O", 0.847, 0.1378, 0.0652], ["O", 0.016, 0.8433, 0.2739], ["Zr", 0.2146, 0.3698, 0.5118], ["O", 0.2453, 0.4439, 0.3627], ["O", 0.048, 0.6131, 0.1051], ["Zr", 0.1965, 0.8159, 0.3252], ["O", 0.2651, 0.0755, 0.7249], ["O", 0.3672, 0.6504, 0.6134], ["O", 0.7844, 0.2054, 0.7075], ["Ga", 0.682, 0.9634, 0.769], ["O", 0.4112, 0.0169, 0.5738], ["Zr", 0.7618, 0.6112, 0.5792], ["O", 0.8241, 0.8828, 0.8256], ["Zr", 0.4648, 0.8231, 0.5929], ["O", 0.0806, 0.8373, 0.5703], ["Zr", 0.4623, 0.9989, 0.176], ["Zr", 0.357, 0.9617, 0.835], ["O", 0.1052, 0.6788, 0.7673], ["Zr", 0.7354, 0.9244, 0.4122], ["O", 0.698, 0.0753, 0.8925], ["O", 0.9993, 0.2912, 0.758], ["Zr", 0.01, 0.4857, 0.7451], ["O", 0.8186, 0.6095, 0.208], ["O", 0.1268, 0.5117, 0.6064], ["O", 0.0422, 0.2932, 0.5025], ["O", 0.0946, 0.6542, 0.3637], ["Zr", 0.4891, 0.5355, 0.6767], ["O", 0.8356, 0.4642, 0.6755], ["Zr", 0.3969, 0.2225, 0.6698], ["O", 0.5209, 0.6066, 0.0712], ["Zr", 0.1287, 0.1541, 0.8142], ["O", 0.9346, 0.5858, 0.9035], ["O", 0.8727, 0.7055, 0.7012], ["Zr", 0.7946, 0.6916, 0.8691], ["Ga", 0.8761, 0.3841, 0.3582], ["O", 0.601, 0.7021, 0.6013], ["Ga", 0.511, 0.0756, 0.4483], ["Zr", 0.6829, 0.3233, 0.6165], ["Zr", 0.5741, 0.4708, 0.929], ["Zr", 0.8393, 0.2226, 0.8855], ["O", 0.2659, 0.5685, 0.0479], ["Zr", 0.8901, 0.9628, 0.0042], ["O", 0.5281, 0.8311, 0.1583], ["O", 0.9083, 0.0259, 0.4693], ["Zr", 0.1298, 0.6631, 0.9451], ["Zr", 0.2733, 0.3907, 0.9524], ["Zr", 0.8929, 0.5046, 0.0817], ["Zr", 0.1751, 0.5252, 0.2271], ["O", 0.27, 0.2941, 0.7928], ["O", 0.5456, 0.2137, 0.5485], ["O", 0.2876, 0.7871, 0.9501], ["O", 0.9381, 0.3464, 0.0032], ["O", 0.5273, 0.8864, 0.7625], ["O", 0.6513, 0.595, 0.7982], ["O", 0.4507, 0.3305, 0.9918], ["O", 0.7516, 0.962, 0.6195], ["O", 0.2991, 0.6833, 0.245], ["O", 0.6896, 0.318, 0.9407], ["O", 0.6248, 0.4795, 0.5547], ["O", 0.1479, 0.2368, 0.9725], ["O", 0.4184, 0.5204, 0.8502], ["O", 0.1983, 0.3658, 0.136], ["Zr", 0.9263, 0.1855, 0.5838], ["O", 0.425, 0.0264, 0.004], ["O", 0.0361, 0.0531, 0.6602], ["O", 0.5967, 0.1297, 0.1295], ["O", 0.8264, 0.9857, 0.2464], ["O", 0.2925, 0.8205, 0.4757], ["O", 0.8067, 0.2842, 0.4797], ["O", 0.0613, 0.0568, 0.129], ["O", 0.1625, 0.9979, 0.3891], ["O", 0.2918, 0.8495, 0.6967], ["O", 0.4721, 0.1218, 0.8048], ["O", 0.9532, 0.2026, 0.279], ["O", 0.5546, 0.3605, 0.7488], ["O", 0.6622, 0.0875, 0.3646], ["O", 0.7635, 0.8083, 0.0251], ["Zr", 0.6736, 0.7052, 0.1447], ["Zr", 0.2225, 0.9929, 0.5611], ["O", 0.2746, 0.8987, 0.1644], ["O", 0.7236, 0.7724, 0.3075], ["O", 0.7317, 0.5671, 0.0101], ["O", 0.5577, 0.8986, 0.4534], ["Zr", 0.755, 0.1652, 0.2241], ["O", 0.0282, 0.8424, 0.9989], ["Zr", 0.549, 0.1776, 0.9583], ["Zr", 0.3798, 0.7174, 0.0883], ["Zr", 0.918, 0.885, 0.6411], ["Ga", 0.162, 0.9454, 0.0543], ["O", 0.1988, 0.0118, 0.9138], ["O", 0.2607, 0.1929, 0.5403], ["O", 0.3743, 0.4018, 0.6027], ["O", 0.9563, 0.0823, 0.882], ["Zr", 0.0414, 0.2573, 0.1202], ["O", 0.1359, 0.4835, 0.8802], ["O", 0.846, 0.7796, 0.4923], ["Zr", 0.912, 0.6946, 0.3395], ["Zr", 0.1912, 0.699, 0.6129], ["O", 0.4112, 0.073, 0.3203]]}, "run_times": ["r²SCAN and HSE06 on the channel's crystal in our DFT code (4 atoms): 11 s on 16 vCPUs (Intel Xeon).", "melt, quench and vibrations of the glass with PET-MAD, 6 runs (103 atoms): 2,707 to 3,228 s each on 4 vCPUs (AMD EPYC).", "r²SCAN relaxation of the glass in our DFT code, 6 runs (103 atoms): 132 to 308 s each on 16 vCPUs (AMD EPYC).", "levels of the glass in our DFT code, once with HSE06 and twice with dielectric-dependent PBE0, 6 runs (103 atoms): 269 to 403 s each on 16 vCPUs (AMD EPYC, Intel Xeon).", "melt and quench of the insulator on the channel with PET-MAD, 10 runs (286 atoms): 1,227 to 2,098 s each on 16 vCPUs (AMD EPYC).", "r²SCAN relaxation of the stack in our DFT code, 10 runs (376 atoms): 314 to 930 s each on 16 vCPUs (Intel Xeon)."]}